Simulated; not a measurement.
{"defect": "a vacancy of O", "passivant": "2 F", "place": "1.2 Å into the amorphous Al₂O₃ from interface 1, amorphous Al₂O₃ under amorphous SiO₂", "stack": "amorphous Al₂O₃ on amorphous SiO₂", "series": ["the passivants of one O vacancy (at O118, a vacancy of O) in a stack of amorphous Al₂O₃ on amorphous SiO₂, by the passivant"], "model": "The clean cell has 235 atoms and is 11.0 × 11.0 Å in the plane. It repeats 11 Å of amorphous Al₂O₃ and 13 Å of amorphous SiO₂, with no vacuum. The periodic stack has 11 Å of amorphous Al₂O₃ and 13 Å of amorphous SiO₂, with two abrupt interfaces and no hydrogen. Both glasses were melted and quenched together, with walls to keep their cations from mixing, on the learned potential NEP89, and then annealed on the learned potential PET-MAD, while a restraint kept the layers from polarising along the normal. This one was chosen from 8 that r²SCAN relaxed, by their energies, gaps, built-in fields and odd coordinations. r²SCAN aged it by keeping whichever of 140 local disturbances lowered it, and relaxed its atoms and its period at a fixed area. It is one model of many possible local structures.", "method": "Plane-wave PAW DFT in our DFT code, with waves that fade out about a cutoff of 510 eV and end at 561, the one k-point (¼, ¼, ¼) and 0.01 eV of Gaussian smearing. The meta-GGA r²SCAN and the screened hybrid HSE06 each relaxed all the atoms, at a fixed lattice. The learned potential PET-MAD, which knows no charge, relaxed 50 starts of the bare defect and 54 with the passivant, and proposed their forms. Rough neutral single points, and then the relaxed states' orbitals, suggested which charges could be stable with the Fermi level between about -0.5 and 7.0 eV on HSE06's scale below. No charge past ±4 was tried, nor past ±2 in a cell that differs from the clean one only by an O atom or an added H. r²SCAN relaxed the likeliest forms, and any that were built by rule, with the charge +2, +1, 0 or −1 when bare and +2 or 0 with the passivant. In each charge that the bare defect or the passivated one held, it also relaxed any new form among the lowest two that another learned potential found from those forms and 32 or more distortions. For the bare and the passivated defect that search had two rounds, whose starts and forms are counted together, repeats included. The second had more and other distortions, and handed up to twice as many forms to r²SCAN. HSE06 relaxed the lowest of them, and further starts. Each charge's lowest state was then solved again with a free spin and a search for lower electronic states. A charge counts only if it stays at the defect, and its periodic images are removed by this study's own solution of Komsa and Pasquarello's model for layered dielectrics. The single points are only of the charges that HSE06 holds. So small a cell can't show a shallow level. A layer's band edges are calculated apart, in the same functional on a k-mesh, and lined up by the potential at its inner atoms. They are the bulk material's, and lack a thin layer's confinement, though a monolayer's are those of the lone sheet. A crystal's have r²SCAN's shift from spin–orbit coupling, which nothing else has, and a glass's lie in the tails of its bands. No energy has vibrations or temperature.", "known_errors": "Against 10 measured activation energies of H₂'s reaction with dangling bonds and of the H's loss, with zero-point terms, HSE06 was 0.35 eV off on average (16% of their size). That missed our marks, but beat predicting no change between like cases. The others' mean misses were: HISS 0.36 eV (17%), r²SCAN 0.39 eV (18%). At the Si and Ge of a channel, its barriers counted from H₂ in the gas were on average 0.33 eV too low (21%), and its energies to free an H atom 0.48 eV too high (18%). Some of the measured barriers count from H₂ dissolved in the oxide, which could move that first error by 0.1 eV (6%) either way. Those are all in Si, SiGe, SiC or SiO₂, and no other material's, passivant's or step's energy was checked. r²SCAN's anharmonic X–H stretches were on average 2.6% from 12 measured ones, some of them on free surfaces. That failed our check, as it did no better between like cases than predicting no change. Against 10 measured levels of dangling bonds at Si and SiC under SiO₂, HSE06 was 0.58 eV off on average (28% of the gap). That failed our check, as it did no better between like cases than predicting no change. On Si its +1/0 levels were on average 0.31 eV too low (28%), and its 0/−1 levels 0.13 eV too high (12%). On SiC those of a C adatom over a second-layer C, which may not be the measured centre, were 2.01 eV too high (62%). Against 46 measured levels of main-group defects in bulk crystals, placed in the middle of such stacks' channels, HSE06 gave a value for 43, and was 0.13 eV off on average (7% of the gap). That missed our marks, but beat predicting no change between like cases. Against 24 measured levels of transition metals placed likewise, HSE06 was 0.18 eV off on average (13% of the gap). That passed our check. Against 9 measured levels in insulators, which are less surely assigned, HSE06 gave a value for 7, and was 0.54 eV off on average (8% of the insulator's calculated gap), mostly too low. That missed our marks, but beat predicting no change between like cases. Against 36 measured valence offsets at insulators, HSE06 was 0.73 eV off on average (36% of their size), mostly too low. That missed our marks, but beat predicting no change between like cases. HSE06's isotropic hyperfine couplings were a median of 22% from 9 measured ones. That missed our marks, but beat predicting no change between like cases. A 4×4 k-mesh moved r²SCAN's formation energies of seven defects by up to 0.03 eV (about 1%) in a stack on Si that is 12 Å wide, and a Si vacancy's by 0.18 eV (about 5%) in one of 11 Å. The search for forms had one round unless the method says two, and it can miss a lower one, above all in a glass. After one round, a harder search put some charge over 0.1 eV lower in r²SCAN in 18 of 70 random defects, by 0.55 eV on average (19% of those formation energies) and up to 1.3. After two, a third round did so in 8 of 50 others, by 0.47 eV on average (23% of those formation energies) and up to 1.0. A state with fewer than two unpaired electrons had our DFT code's light search for lower electronic states, and its standard one lowered none of 180 such states. In 139 defects, VASP's r²SCAN levels on the same structures differed by 0.02 eV on average (0.8% of the first layer's HSE06 gap). In 73 cases drawn at random, a wider search from another seed found a passivated form over 0.1 eV lower in r²SCAN for 21, by up to 3.44 eV (74% of its binding energy). In 69 cases, VASP's r²SCAN binding energy on the same structures differed by 0.03 eV on average (0.5%).", "notes": ["The lone interstitial: In HSE06's charge −1 it brings the new bonds Al5–O89, Al15–O217, Al26–O188, Al30–F236, Al38–O81, Al44–F236 and Al51–O191. Charge +1 is lower in part of the gap, with holes in a new bond between two of the stack's anions beside the F.", "Bare: In r²SCAN charge +2 lies 0.68 eV lower, by its relaxation alone, once the defect has moved to a site nearby, which isn't counted here.", "Bare: In HSE06 these atoms have left their sites in the clean stack, by up to 1.9 Å: in charge +2, Al8. The energies and levels of such a charge include that rearrangement.", "Bare: No vacancy was annealed. An ionic glass can close up around an ionised one, so charge +2 may reach lower forms, which would raise its levels. In two bulk cells of amorphous IGZO, anneals gained 0.5 to 0.9 eV, though much of that may have been the glass's own ageing.", "With the passivant: In HSE06 these atoms have left their sites in the clean stack, by up to 2.3 Å: in charge 0, Al8 and O125. The energies and levels of such a charge include that rearrangement.", "With the passivant: Other charges were tried only in r²SCAN, which gave none that HSE06 took up. This cell can't show a shallow level."], "conventions": "Edges, levels and orbitals count from each functional's own valence edge of amorphous Al₂O₃, where that layer comes nearest to the bare defect, though a lone interstitial inside that layer counts from the edge at its own place. A built-in field makes that edge vary with depth, which moves any energy that changes the charge. A binding energy is what it takes to remove the passivant, and a reaction energy is negative where passivation gives energy off. An energy at an edge or at mid-gap has the Fermi level there in amorphous Al₂O₃, and each defect in its lowest held charge. Atoms keep their numbers in the clean stack, added ones follow those, and z runs across the layers. Each near atom is at its periodic image nearest the defect, so a bond may cross the cell's edge. An IAO charge is an atom's charge in our DFT code's intrinsic atomic orbitals.", "band_edges_eV": {"HSE06": {"amorphous Al₂O₃": {"valence": 0.0, "conduction": 5.44}, "amorphous SiO₂": {"valence": -0.52, "conduction": 6.95}}, "HISS": {"amorphous Al₂O₃": {"valence": 0.0, "conduction": 6.51}, "amorphous SiO₂": {"valence": -0.51, "conduction": 8.03}}, "TASK": {"amorphous Al₂O₃": {"valence": 0.0, "conduction": 6.12}, "amorphous SiO₂": {"valence": -0.52, "conduction": 7.97}}, "r²SCAN": {"amorphous Al₂O₃": {"valence": 0.0, "conduction": 4.37}, "amorphous SiO₂": {"valence": -0.51, "conduction": 5.85}}}, "binding_energy_eV": {"against 2 free F atoms": {"with both in charge 0": {"HSE06": 13.02, "HISS": 13.43, "r²SCAN": 13.7}, "at the valence edge": {"r²SCAN": 8.08}, "at mid-gap": {"HSE06": 11.24, "HISS": 11.35, "r²SCAN": 12.45}, "at the conduction edge": {"HSE06": 13.02, "HISS": 13.43, "r²SCAN": 13.7}}, "against 2 separate atoms of interstitial F, as found at one place 5.1 Å into the amorphous Al₂O₃": {"at the valence edge, with that as the fluoride ion": {"r²SCAN": 3.0}, "at mid-gap, with that as the fluoride ion": {"r²SCAN": 3.0}, "at the conduction edge, with that as the fluoride ion": {"HSE06": -0.6, "r²SCAN": -0.12}}}, "reaction_energy_at_mid-gap_eV": {"exchanging atoms with F₂ molecules": {"HSE06": -9.69, "HISS": -10.06, "r²SCAN": -10.74}}, "effect on the gap of amorphous Al₂O₃": {"bare, it has a deep level in the gap; with the passivant, it is neutral across the gap": ["HSE06", "HISS", "r²SCAN"]}, "lowest_held_charges_as_the_Fermi_level_rises_through_that_gap": {"bare": {"HSE06": ["+2", "0"], "HISS": ["+2", "0"], "TASK": ["+2", "0"], "r²SCAN": ["+2", "0"]}, "passivated": {"HSE06": ["0"], "HISS": ["0"], "r²SCAN": ["0"]}}, "charge_transition_levels_eV": {"bare": {"+2/+1, which are never the lowest together in HSE06": {"TASK": 4.13, "r²SCAN": 3.0}, "+2/0": {"HSE06": 3.61, "HISS": 4.29, "TASK": 3.52, "r²SCAN": 2.81}, "+1/0, which are never the lowest together in HSE06": {"HSE06": 3.41, "HISS": 4.18, "r²SCAN": 2.63}}, "passivated": "No deep level was found."}, "agreement_of_the_functionals": {"spread_of_the_binding_energy_at_mid-gap": "1.21 eV, or 11% of HSE06's binding energy", "all_give_the_reaction_with_the_elements_one_sign": true, "all_give_one_effect_on_the_gap": true}, "bare_at_mid-gap_in_HSE06": [{"charge": "+2", "net_spin_moment_mu_B": 0, "atoms": [{"atom": "Al11", "bonds_angstrom": {"O57": 1.68, "O60": 1.78, "O64": 1.845, "O121": 1.892}, "bond_angles_degrees": [91.3, 103.9, 105.8, 112.9, 113.9, 127.7], "iao_charge": 1.38, "iao_charge_in_the_clean_stack": 1.37}, {"atom": "Al22", "bonds_angstrom": {"O77": 1.707, "O129": 1.781, "O219": 1.789, "O121": 1.922}, "bond_angles_degrees": [90.7, 94.3, 96.6, 108.6, 117.9, 144.0], "iao_charge": 1.39, "iao_charge_in_the_clean_stack": 1.31}, {"atom": "Al8", "bonds_angstrom": {"O125": 1.76, "O178": 1.824, "O207": 1.84, "O58": 1.916, "O218": 2.027}, "iao_charge": 1.31, "iao_charge_in_the_clean_stack": 1.31}, {"atom": "Al4", "bonds_angstrom": {"O171": 1.683, "O218": 1.859, "O224": 1.871, "O207": 1.912, "O196": 2.228}, "iao_charge": 1.4, "iao_charge_in_the_clean_stack": 1.36}, {"atom": "O178", "bonds_angstrom": {"Al8": 1.824, "Al52": 1.845, "Al13": 1.867}, "bond_angles_degrees": [105.1, 121.8, 133.1], "iao_charge": -0.88, "iao_charge_in_the_clean_stack": -0.91}, {"atom": "O77", "bonds_angstrom": {"Si148": 1.591, "Al22": 1.707}, "bond_angles_degrees": [119.5], "iao_charge": -0.96, "iao_charge_in_the_clean_stack": -0.9}, {"atom": "O116", "bonds_angstrom": {"Al52": 1.738, "Al9": 1.872, "Al47": 1.921}, "bond_angles_degrees": [87.9, 109.0, 162.8], "iao_charge": -0.89, "iao_charge_in_the_clean_stack": -0.86}, {"atom": "Al23", "bonds_angstrom": {"O98": 1.729, "O75": 1.733, "O94": 1.77, "O218": 1.854}, "bond_angles_degrees": [88.7, 102.0, 103.6, 112.4, 118.8, 126.9], "iao_charge": 1.35, "iao_charge_in_the_clean_stack": 1.32}], "distances_across_the_defect_angstrom": {"Al11–Al22": 3.38, "Al11–Al8": 4.18, "Al22–Al8": 4.67}, "new_bonds_angstrom": {"Al4–O196": 2.23, "Al8–O58": 1.92, "Al8–O218": 2.03, "Al11–O121": 1.89, "Al13–O178": 1.87}, "broken_bonds_angstrom": {"Al4–O178": 2.99, "Al8–O77": 4.0, "Al8–O116": 3.41, "Al23–O58": 2.54}, "largest_move_of_a_host_atom_angstrom": {"within 5 Å": 1.9, "beyond": 0.64}, "included_correction_for_periodic_images_eV": 0.69}], "passivated_in_HSE06": [{"charge": "0", "net_spin_moment_mu_B": 0, "atoms": [{"atom": "F236", "bonds_angstrom": {"Al11": 1.756, "Al22": 1.899}, "bond_angles_degrees": [141.6], "iao_charge": -0.49}, {"atom": "F237", "bonds_angstrom": {"Al8": 1.895, "Al32": 1.906}, "bond_angles_degrees": [168.8], "iao_charge": -0.5}, {"atom": "Al11", "bonds_angstrom": {"O57": 1.668, "F236": 1.756, "O60": 1.762, "O64": 1.783}, "bond_angles_degrees": [96.3, 98.4, 106.2, 112.1, 119.4, 121.2], "iao_charge": 1.43, "iao_charge_in_the_clean_stack": 1.37}, {"atom": "Al22", "bonds_angstrom": {"O77": 1.739, "O121": 1.781, "O219": 1.893, "O129": 1.894, "F236": 1.899}, "iao_charge": 1.36, "iao_charge_in_the_clean_stack": 1.31}, {"atom": "Al8", "bonds_angstrom": {"O125": 1.817, "F237": 1.895, "O58": 1.899, "O207": 1.914, "O178": 1.96, "O218": 1.986}, "iao_charge": 1.32, "iao_charge_in_the_clean_stack": 1.31}, {"atom": "Al4", "bonds_angstrom": {"O171": 1.697, "O218": 1.82, "O224": 1.839, "O207": 1.859}, "bond_angles_degrees": [83.8, 87.5, 100.6, 110.5, 132.4, 144.5], "iao_charge": 1.41, "iao_charge_in_the_clean_stack": 1.36}, {"atom": "O178", "bonds_angstrom": {"Al52": 1.785, "Al13": 1.907, "Al8": 1.96}, "bond_angles_degrees": [92.2, 124.2, 131.5], "iao_charge": -0.88, "iao_charge_in_the_clean_stack": -0.91}, {"atom": "O77", "bonds_angstrom": {"Si148": 1.594, "Al22": 1.739}, "bond_angles_degrees": [120.6], "iao_charge": -0.96, "iao_charge_in_the_clean_stack": -0.9}], "distances_across_the_defect_angstrom": {"Al11–Al22": 3.45, "Al11–Al8": 4.25, "Al22–Al8": 4.9}, "new_bonds_angstrom": {"Al5–O89": 2.17, "Al8–O58": 1.9, "Al8–O218": 1.99, "Al8–F237": 1.89, "Al11–F236": 1.76, "Al13–O178": 1.91, "Al16–O123": 2.19, "Al22–F236": 1.9, "Al30–O72": 2.08, "Al32–O177": 2.1, "Al32–F237": 1.91, "Al33–O125": 1.75, "Al45–O125": 2.11}, "broken_bonds_angstrom": {"Al4–O178": 2.39, "Al8–O77": 4.25, "Al8–O116": 3.3, "Al9–O125": 3.08, "Al30–O175": 2.33, "Al32–O125": 4.32, "Al33–O58": 2.45}, "largest_move_of_a_host_atom_angstrom": {"within 5 Å": 2.35, "beyond": 0.46}, "included_correction_for_periodic_images_eV": 0.0, "near_atoms_angstrom": {"F236": [-0.79, -0.35, 0.62], "F237": [0.98, 0.62, -1.14], "Al11": [-1.49, 1.26, 0.6], "Al32": [-0.64, 0.26, -2.07], "O179": [-0.44, -1.47, -1.91], "O60": [-1.75, 1.33, -1.14], "O64": [-0.13, 2.4, 0.71], "Al22": [-0.46, -1.82, 1.78], "O207": [2.17, 1.25, 1.4], "Al8": [2.63, 1.26, -0.46], "O129": [-0.05, -2.98, 0.34], "O77": [-1.67, 2.27], "O116": [2.27, -1.97, -1.01], "O121": [-1.16, -0.76, 3.03], "O57": [-2.74, 1.67, 1.63], "O58": [1.97, 3.0, -0.86], "O223": [-0.06, 0.87, -3.62], "O178": [3.92, -0.06, 0.18], "O54": [-3.35, -1.58, 1.31], "Al9": [2.45, -1.57, -2.77], "Al52": [3.7, -1.83, 0.04], "O125": [3.57, -2.01], "O219": [-1.17, -3.38, 2.57], "O113": [2.32, -0.12], "Si148": [1.6, -1.74], "Al4": [3.93, 1.66, 1.85], "O218": [4.08, 2.44, 0.21], "Al13": [5.4, 1.07, -0.23], "O224": [-5.31, 1.58], "O171": [4.01, 2.28, 3.43]}}], "higher_forms_with_the_passivant": {"charge 0": {"r²SCAN": [{"eV_higher": 0.03, "net_spin_moment_mu_B": 0, "new_bonds_angstrom": {"Al5–O89": 2.12, "Al8–O58": 1.9, "Al8–O218": 1.98, "Al8–F237": 1.88, "Al11–O121": 2.02, "Al11–F236": 1.84, "Al13–O178": 1.89, "Al16–O123": 2.16, "Al22–F236": 1.82, "Al32–O177": 2.13, "Al32–F237": 1.89, "Al33–O125": 1.74, "Al45–O125": 2.15}, "broken_bonds_angstrom": {"Al4–O178": 2.59, "Al8–O77": 4.22, "Al8–O116": 3.33, "Al9–O125": 3.11, "Al30–O175": 2.39, "Al32–O125": 4.26, "Al33–O58": 2.54}}, {"eV_higher": 0.79, "net_spin_moment_mu_B": 0, "new_bonds_angstrom": {"Al8–O58": 1.99, "Al8–O218": 1.97, "Al8–F237": 1.93, "Al11–O121": 1.92, "Al11–F236": 1.86, "Al13–O178": 1.9, "Al16–O123": 2.28, "Al22–F236": 1.81, "Al32–F237": 1.89, "Al33–O125": 1.78}, "broken_bonds_angstrom": {"Al4–O178": 2.87, "Al6–O86": 2.34, "Al8–O77": 4.08, "Al8–O116": 3.49, "Al9–O125": 3.18, "Al33–O58": 2.86}}, {"eV_higher": 1.04, "net_spin_moment_mu_B": 0, "new_bonds_angstrom": {"Al8–F237": 1.84, "Al11–O121": 1.92, "Al11–F236": 1.91, "Al13–O178": 1.87, "Al16–O123": 2.28, "Al22–F236": 1.84, "Al22–F237": 2.17, "Al32–F237": 2.17, "Al33–O125": 2.0}, "broken_bonds_angstrom": {"Al4–O178": 2.79, "Al8–O77": 3.26, "Al9–O125": 2.89, "Al47–O116": 2.52}}, {"eV_higher": 1.07, "net_spin_moment_mu_B": 0, "new_bonds_angstrom": {"Al4–O196": 2.29, "Al8–F237": 1.82, "Al11–O121": 1.9, "Al11–F236": 1.9, "Al13–O178": 1.88, "Al22–F236": 1.86, "Al22–F237": 2.0}, "broken_bonds_angstrom": {"Al4–O178": 2.79, "Al6–O86": 2.44, "Al8–O77": 3.09, "Al30–O175": 2.69}}]}}, "charges_tried_and_not_held_with_the_passivant": {"r²SCAN": {"+2": "a hole lay in the stack's own filled states, wholly or in part"}}, "run_times": ["r²SCAN relaxation in our DFT code, 62 runs (234 to 236 atoms): 40 to 799 s each on 16 vCPUs (AMD EPYC, AMD EPYC 9755, Intel Xeon, Intel Xeon 6975P-C, Intel Xeon Platinum 8488C).", "search of the defect's forms with the learned potential PET-MAD, 6 runs (234 to 236 atoms): 261 to 686 s each on 16 vCPUs (AMD EPYC, Intel Xeon).", "r²SCAN single point with a search for lower states in our DFT code, 13 runs (234 to 236 atoms): 66 to 268 s each on 16 vCPUs (AMD EPYC, Intel Xeon).", "r²SCAN rough single points on the proposed forms in our DFT code, 15 runs (234 to 236 atoms): 14 to 164 s each on 16 vCPUs (AMD EPYC, AMD EPYC 9755, Intel Xeon, Intel Xeon 6975P-C).", "relaxations with a learned potential, and not DFT, 13 runs (234 to 236 atoms): 9 to 20 s each on one shared H100.", "HSE06 relaxation in our DFT code (235 atoms): 16 s on one H200.", "HSE06 single point with a search for lower states in our DFT code (235 atoms): 25 s on one H200.", "HSE06 relaxation in our DFT code, 9 runs (234 to 236 atoms): 133 to 715 s each on 16 vCPUs (AMD EPYC, Intel Xeon).", "HSE06 single point with a search for lower states in our DFT code, 7 runs (234 to 236 atoms): 615 to 1,225 s each on 16 vCPUs (AMD EPYC, Intel Xeon).", "HISS single point with a search for lower states in our DFT code, 2 runs (234 to 236 atoms): 1,098 to 1,129 s each on 16 vCPUs (Intel Xeon).", "HISS single point with a search for lower states in our DFT code, 3 runs (234 to 235 atoms): 36 to 64 s each on one H200.", "TASK single point with a search for lower states in our DFT code, 4 runs (234 to 235 atoms): 71 to 227 s each on 16 vCPUs (AMD EPYC, Intel Xeon)."]}